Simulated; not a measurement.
{"formula": "TlAg2CrCl8", "space_group": "P2/m", "property": "magnetic ground state among collinear orders", "method": {"name": "r²SCAN+U+rVV10 (U = 1 eV on Cr)", "program": "dft", "known_error": "On oxides and halides with a U in our tests, it told rightly whether a magnet has a net moment or is an antiferromagnet in 158 of 184, missed measured ordered moments by 0.3 μB on average, and gave an order to 10 of 11 that really have none. Its competing phases and elements may have used any of our builds. Put on one zero, their energies agreed within 0.13 meV per atom in nine of ten, but about one magnetic run in fifty ended in another state."}, "notes": ["The moments are spins alone, and a site's is that within a sphere whose radius is about 0.4 of its atom's shortest bond.", "The values with spin–orbit coupling rest on a further run, with no atom moved and the spins started along c. All the others leave it out.", "In our tests on five chlorides and bromides, the gap in r²SCAN with a U was up to 1.5 eV too narrow."], "caution": "Some of these results are doubtful; see the notes after them.", "structure": {"cell": {"a": 5.956, "b": 7.61, "c": 6.233, "beta": 93.16}, "sites": [["Tl", "1a", 0, 0, 0], ["Ag", "2l", 0.5, 0.2632, 0.5], ["Cr", "1b", 0, 0.5, 0], ["Cl", "2m", 0.2554, 0, 0.3366], ["Cl", "2n", 0.2305, 0.5, 0.3176], ["Cl", "4o", 0.2274, 0.2771, 0.8539]], "relaxed_in": "r²SCAN+U+rVV10 (U = 1 eV on Cr)", "starting_structure": "a calculated one from the Alexandria database"}, "values": {"magnetic_order": "antiferromagnetic", "kind_of_order_is_decided_in_this_method": false, "net_moment_μB_per_formula_unit": 0.0, "site_moments_μB": {"Cr": [2.75, -2.75]}, "with_spin_orbit": {"sizes_of_spin_moments_μB": {"Cr": 2.75}}, "without_it_on_the_same_k_points": {"sizes_of_spin_moments_μB": {"Cr": 2.75}}, "list_of_orders": [{"order": "the ground state's order (spins opposed in none of the Cr–Cr pairs at 5.96 Å, all at 6.23 Å and all at 7.61 Å)", "energy_meV_per_magnetic_atom": -0.4}, {"order": "spins opposed in none of the Cr–Cr pairs at 5.96 Å, all at 6.23 Å and none at 7.61 Å", "energy_meV_per_magnetic_atom": -0.4}, {"order": "parallel spins", "energy_meV_per_magnetic_atom": 0}, {"order": "spins opposed in all of the Cr–Cr pairs at 5.96 Å, none at 6.23 Å and all at 7.61 Å", "energy_meV_per_magnetic_atom": 0.1}]}, "ground_state": {"method": "r²SCAN+U+rVV10", "program": "dft", "energy_above_hull_meV_per_atom": 30}, "notes_on_the_results": {"notes": ["By their coarse meshes of k-points, the list's energies can be several meV off.", "The lowest orders that were compared lie within 1 meV per magnetic atom of each other, so in this method the crystal would order only below about 10 K, if at all, unless other pairs of spins couple more strongly.", "The crystal's strongest bonds, judged by their lengths, formed layers before its relaxation, and now form a three-dimensional network.", "The magnetic order is undecided, since the lowest states are too close to rank with confidence. One of them has a net moment of 3.0 μB per formula unit, and the values are for another. Spins are parallel out to 5.96 Å, and opposed in all of the Cr–Cr pairs at 6.23 Å and in all at 7.61 Å. The spins form alternating (011) layers, 4.8 Å apart.", "This is the lowest state found from nine collinear starts. The list's distances and energies, per Cr, are from rougher runs with fewer k-points, on the structure relaxed from parallel spins. With the full k-points, and relaxed only where that promised a gain, this state lies 0.4 meV per Cr below parallel spins. Relaxing this order promised next to no gain, so its structure is the one to which the parallel start relaxed. The gap depends on the order: in r²SCAN+U+rVV10 and on the same k-points, another state, with a net moment of 3.0 μB per formula unit, has a gap that is 0.24 eV narrower. The list leaves out further states, from +0.1 up."]}}